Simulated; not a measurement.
{"formula": "NiTaO4", "space_group": "P2/c", "property": "magnetic ordering temperature, exchange couplings and magnons", "method": {"name": "r²SCAN+U (U = 2.4 eV on Ni) fit to collinear orders' energies, with a classical Monte Carlo", "program": "The DFT code and UppASD 6.0.2", "known_error": "On oxides and fluorides with a U it was mostly too low, and came within a quarter of the measured ordering temperature for 7 of 9 in our first test but only 1 of 11 in a second, where it gave 0.1 to 2 times the measured one, and it was far too high for a ferromagnetic iodide."}, "notes": ["The couplings are from the energies of collinear orders, with the relaxed crystal held. 21 runs were made, in cells of up to 24 atoms. The k-meshes have 72 to 144 points.", "The Curie–Weiss temperature is much rougher than an ordering temperature, and can have the wrong sign where couplings compete.", "A coupling's neighbours are the number of such pairs that an atom of its first site has, on average.", "With the same couplings, quantum spins S would have mean-field and Curie–Weiss temperatures (S + 1)/S times as large as these classical ones.", "With a U the couplings and magnons may still be too strong. Classical spins order too low, which can hide that in the temperature.", "The values leave out spin–orbit coupling.", "The remaining notes are on the crystal's structure and ground state.", "In our tests on oxides, the gap in r²SCAN with a U missed measured ones by 0.5 eV on average, and was about as often too wide as too narrow.", "r²SCAN+U can choose the wrong magnetic order, or give one to a crystal that really has none."], "caution": "Some of these results are doubtful; see the notes after them.", "structure": {"cell": {"a": 4.524, "b": 5.446, "c": 5.067, "beta": 93.75}, "sites": [["Ni", "2e", 0, 0.1481, 0.25], ["Ta", "2f", 0.5, 0.6829, 0.25], ["O", "4g", 0.231, 0.1034, 0.909], ["O", "4g", 0.2692, 0.3862, 0.4137]], "relaxed_in": "r²SCAN+U (U = 2.4 eV on Ni)", "starting_structure": "a calculated one from the Open Quantum Materials Database"}, "values": {"curie_temperature_K": 72, "mean_field_temperature_K": 95, "curie_weiss_temperature_K": 95, "model_keeps_the_order": true, "magnon_bandwidth_meV": 79, "spin_wave_stiffness_meV_Å2": 188, "exchange_stiffness_pJ_per_m": 1.2, "mean_spins_with_what_they_induce_μB": {"Ni": 1.0}, "chief_couplings": [{"pair": "Ni–Ni", "distance_Å": 3.0, "neighbours": 2, "J_meV": 5.25}, {"pair": "Ni–Ni", "distance_Å": 4.59, "neighbours": 2, "J_meV": 0.3}, {"pair": "Ni–Ni", "distance_Å": 5.07, "neighbours": 2, "J_meV": 0.85}, {"pair": "Ni–Ni", "distance_Å": 5.29, "neighbours": 2, "J_meV": 0.35}, {"pair": "Ni–Ni", "distance_Å": 5.45, "neighbours": 2, "J_meV": 0.42}, {"pair": "Ni–Ni", "distance_Å": 6.33, "neighbours": 2, "J_meV": 4.0}, {"pair": "Ni–Ni", "distance_Å": 7.08, "neighbours": 4, "J_meV": 0.56}]}, "ground_state": {"method": "r²SCAN+U", "program": "dft", "energy_above_hull_meV_per_atom": 100, "magnetic_order": "ferromagnetic"}, "notes_on_the_results": {"notes": ["They are fitted to E = −Σ J e·e over pairs of unit vectors, so a positive J favours parallel spins. There are 10 couplings, out to 7.4 Å, which take in those of longer bonds. Of the couplings, 3 are too small to tell from none, and taken as none. The fit has no separate term for 3 bonds within that reach. The fit misses the energies by 0.25 meV per spin, where those energies span 20 meV per spin. So large a misfit could hide weak couplings that matter, so the results are rough.", "All of one atom's couplings add up to: Ni +24.6 meV.", "In the model this order is stable against every small turn, so no spiral, canting or other order lies lower.", "The magnons are from linear spin-wave theory without anisotropy. Their stiffness is the geometric mean of three principal values that run from 100 to 280 meV Å².", "The remaining notes are on the crystal's structure and ground state.", "Another structure of this formula, one built by analogy with a form of FeTaO₄, in space group I4_1md, lies 10 meV per atom below the crystal."]}, "run_times": {"this_property": ["r²SCAN+U single point, 2 runs (12 atoms, 144 k-points, spin-polarised): 21 to 34 s each on 4 vCPUs (AMD EPYC).", "r²SCAN+U single point, 19 runs (24 atoms, spin-polarised): from 10 s (80 k-points) to 27 s (72 k-points) on 16 vCPUs (AMD EPYC), summing to 5.5 min.", "UppASD, classical Heisenberg Monte Carlo temperature scan with the model's ground state and spin waves (2 spins and 16 couplings per cell, supercells of some thousands of spins): 22 s on 16 vCPUs (AMD EPYC).", "Together these used 98 vCPU-minutes."]}}